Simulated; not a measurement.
{"formula": "BeS", "space_group": "P4_2/mnm", "property": "elastic stiffness", "method": {"name": "r²SCAN, from the stresses under strains of about 1% with the atoms relaxed, at 0 K", "program": "dft", "known_error": "In our tests of r²SCAN on semiconductors and insulators without moments, the bulk modulus was typically 6% from the measured one (167 crystals), and the shear modulus 4%, mostly too high (57)."}, "notes": ["The constants are the independent ones, in Voigt's notation, with x along a and y in the plane of a and b.", "The first three moduli are a polycrystal's, as Hill's means of Reuss's and Voigt's bounds, and they give the sound speeds and the Debye temperature. The hydrostatic bulk modulus is a single crystal's, in the limit of zero pressure. The minimum conductivity is Cahill's estimate of what vibrations alone would carry in the same solid fully disordered, at high temperature, and isn't the crystal's.", "An elastically stable crystal can still have unstable vibrations.", "The remaining notes are on the crystal's structure and ground state.", "The gap in r²SCAN is typically 20 to 30% too narrow, by our tests."], "structure": {"cell": {"a": 5.907, "c": 3.46}, "sites": [["Be", "4f", 0.1689, 0.1689, 0], ["S", "4g", 0.1913, 0.8087, 0]], "relaxed_in": "r²SCAN", "starting_structure": "a calculated one from the Alexandria database"}, "values": {"bulk_modulus_GPa": 89.9, "shear_modulus_GPa": 49.6, "young_modulus_GPa": 126, "poisson_ratio": 0.27, "elastically_stable": true, "elastic_constants_GPa": {"C11": 136, "C12": 67.0, "C13": 51.8, "C33": 201, "C44": 57.3, "C66": 39.8}, "density_g_per_cm3": 2.26, "hydrostatic_bulk_modulus_GPa": 89.2, "bulk_modulus_bounds_GPa": [89.2, 90.5], "shear_modulus_bounds_GPa": [48.0, 51.1], "universal_anisotropy_index": 0.33, "bulk_over_shear_modulus": 1.81, "young_moduli_along_x_y_z_GPa": [99.8, 99.8, 174], "linear_compressibilities_along_x_y_z_per_TPa": [4.2, 4.2, 2.82], "longitudinal_sound_speed_km_per_s": 8.31, "transverse_sound_speed_km_per_s": 4.68, "mean_sound_speed_km_per_s": 5.21, "debye_temperature_K": 628, "minimum_lattice_thermal_conductivity_W_per_m_K": 1.6}, "measured": ["Measured on BeS (F-43m): bulk modulus 105 GPa.", "Measured on BeS (cubic, F-43m): density 2.36 g/cm³ (298 K).", "Measured on BeS (ZnS type, F-43m): density 2.36 g/cm³."], "ground_state": {"method": "r²SCAN", "program": "dft", "energy_above_hull_meV_per_atom": 59, "magnetic_order": "none"}, "notes_on_the_results": {"notes": ["The remaining notes are on the crystal's structure and ground state.", "The crystal lies 59 meV per atom above another structure of this formula, a measured one (COD 9008836) in space group F-43m."]}, "run_times": {"this_property": ["r²SCAN relaxation in a fixed cell for the elastic constants, 2 runs (8 atoms, 160 k-points, 4 steps): 6 to 8 s each on 16 vCPUs (AMD EPYC).", "r²SCAN relaxation in a fixed cell for the elastic constants, 3 runs (8 atoms, 160 k-points): from 5 s (1 step) to 10 s (4 steps) on 4 vCPUs (AMD EPYC), summing to 25 s.", "Together these used 5.4 vCPU-minutes."]}}